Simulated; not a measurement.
{"title": "Selective deposition: a molecule's loss from a full layer of SiMe₃(NMe₂) [(dimethylamino)trimethylsilane] on hydroxylated monoclinic HfO₂(-111), with 2.3 terminal OH and 2.3 bridging OH per nm², by heat", "notation": "A star marks what is bound to the surface. Where an atom or a bond is called the face's, it may be the layer's.", "scope": "Only a few sorts of loss were searched, and “the by-product” is whatever leaves the layer. The molecule's going back as it came isn't among them. A step that takes a proton of the face's was tried only for a molecule with one nearby. No other isomer of what leaves was searched.", "series": [{"series": "Selective deposition: a molecule's loss from a layer of SiMe₃(NMe₂) [(dimethylamino)trimethylsilane] on each surface, by heat", "what_changes": "the surface"}, {"series": "Selective deposition: a molecule's loss from a layer of each inhibitor on hydroxylated monoclinic HfO₂(-111), with 2.3 terminal OH and 2.3 bridging OH per nm², by heat", "what_changes": "the inhibitor"}], "method": {"slab": "The slab was cut from the bulk crystal, with 3 trilayers, of which the lowest is held. Water was split on it, at places that were sought with the learned potential PET-MAD and ranked in r²SCAN+rVV10. Its back has the same ending, which is held too. It carries a layer of SiC₃H₉ from SiMe₃(NMe₂), held by Si–O bonds, in place of some of the face's H (SiMe₃(NMe₂) + H* → SiC₃H₉* + C₂H₇N), with 4 in the cell, or 3.1 per nm². Learned potentials proposed that packing, and it's full by our own criterion. For each sort of loss up to three molecules were tried, from the half that the potential finds better held (or the nearest pairs, for a disulfide), and the easiest is given. A weaker one may go sooner, and the last ones later. For this record DFT relaxed all but the 45 held atoms of the slab's 174 (Hf₃₆Si₄C₁₂H₄₄O₇₈), in a periodic cell of 11.87 by 12.09 Å at 114° (1.31 nm²) that is 30 Å high.", "dft": "Plane-wave PAW DFT, with a cutoff of 540 eV (around which the plane waves fade out), the Γ point alone, Gaussian smearing of 0.01 eV and a dipole correction. Each gas is one molecule in a box, at the same cutoff. Structures were converged on r²SCAN+rVV10's own forces, to 0.03 eV/Å unless a doubt says otherwise, by our optimiser, in which a learned potential only chooses the next point. Each energy is then a single point with a search for lower electronic states, magnetic ones included. The values in HSE06-D3(BJ), optB88-vdW, rev-vdW-DF2 and ωB97M-V are such single points on r²SCAN+rVV10's structures, and not those methods' own minima or saddles.", "search_for_reactions": "The sorts of reaction were chosen by rule, from the molecule's groups and the face's sites. Each was searched with the potential PET-MAD (PET-MAD-S 1.6, learned from r²SCAN without spin), with D3(BJ) added, from many conformers at a few sites of each kind, by climbing from half-made bonds and by driving them. DFT followed the likeliest paths of the likeliest sorts, going by their tops and by how firmly their products are held. A product is its own path's, and a lower one may lie at another site. A saddle has a negative curvature in DFT, and was followed down on both sides. No barrier was searched for between the layer and a path's own start. A lower path, or another reaction altogether, may exist.", "warnings": "The optimiser's points go through the program's interface for dynamics, which can warn of a trajectory's energy whenever the search jumps to an unrelated structure. A real change of electronic state at a given structure shows against its single point, and is then listed as a doubt.", "states": "All of these are r²SCAN+rVV10's, unless a key names another method. An atom's number is its place in the cell, and a bonded neighbour is any atom within about 1.3 times the sum of the covalent radii, which at a saddle can be a mere contact. Energies count from the surface before the step, with any arriving gas far away. An imaginary wavenumber is from DFT's curvature along a direction that the optimiser's model gave, so its size is a lower limit. A slab's gap and edges are those of the whole thin slab at its k-points, surface states and underside included, so they aren't the material's own. Where a molecule has no bound empty level, its LUMO is a state of its box. The dipole is the whole cell's, and is positive where its positive end is on top. Lists of vibrations hold the other atoms still, and so can give a smaller imaginary one. Positions are those of the molecule and the atoms that hold it, with the vacuum along +z."}, "known_errors": ["This method's transition states missed our check against measurements: r²SCAN+rVV10 put 18 of 19, mostly of small molecules on silicon and metals, lower against the gas than experiments do, and was off by 0.38 eV on average (76% of their mean size, or 3.7 decades in a rate at 250 °C), and rev-vdW-DF2 by 0.30 eV (59%). A second check judged r²SCAN+rVV10's mean errors by pass marks that we fixed beforehand. Its measurements are mostly of small molecules, and its desorptions mostly of weakly bound ones, near 200 K. The 55 free-energy barriers to desorption from metals were 22% off, mostly too high, which passes, but is no better than guessing one value for all (rev-vdW-DF2 was 30% off, mostly too low, and misses). Without Au and Ag r²SCAN+rVV10's error is 32%, which would miss. The 31 on bare oxides and graphite were 18% off, which passes (rev-vdW-DF2 was 29% off, and misses). The 20 prefactors of desorption were 1.5 decades off, mostly too high, which only just passes, but is no better than guessing one value for all. The 16 free-energy barriers to a first reaction on metals were 26% off, mostly too low, which misses (rev-vdW-DF2 was 26% off, mostly too low, and misses). The 14 free-energy barriers to a layer's decomposition on metals were 51% off, mostly too high, which misses, and is no better than guessing one value for all (rev-vdW-DF2 was 50% off, and misses). The worst was four times too high, in a perfect layer that left its fragments no free site, and 3 more layers gave no value. The 10 chances that a precursor reacts at a collision were 4.2 decades off, too high in 8, which misses, and is no better than guessing one value for all (rev-vdW-DF2 was 4.0 decades off, too high in 8, and misses). About half of those references are our estimates from the dose that saturates a face, whereas the calculation is for its best site. The 12 chances that H₂ or CH₄ reacts at a collision with a metal were 1.6 decades off, too high in 12, which passes (rev-vdW-DF2 was 1.0 decades off, too high in 10, and passes). The 43 full layers' densities were 27% off, which misses. On metals the outcome was right for 42 of 43 molecules that react on heating, and 18 of 27 that leave whole, which misses. Another 5 of its slowest cases hadn't ended. No rate was checked for a precursor of Mo, Ru or Hf, on a native oxide, or for any precursor on a layer.", "Outside the rates, energies are electronic ones, extrapolated to no smearing, with no zero-point, thermal or entropy terms and no spin–orbit coupling. They hold for this slab and coverage, and the slab's size wasn't varied for this case.", "The layer is one small, perfect patch, and its neighbours' rearranging adds noise to every energy. A molecule beside a gap, a step or an earlier loss may go much sooner. One that has made further bonds to the face or to its neighbours, which this layer leaves out, may go much later.", "These are calculated steps on ideal slabs, and no forecast of whether or where a film grows, even where the methods agree. A rule that we built on such steps called 22 of 50 published cases of selective deposition rightly (44%), where always saying “no selectivity” gets 25."], "doubts": ["A terminal OH can lean over to bridge two Hf at almost no change of energy, so an adsorbate can move it. On the like face of ZrO₂ every OH is bridging.", "Some of these results are doubtful; see the notes after them."], "reactions": [{"sort": "leaving with a proton of the face's", "equation": "C₃H₉OSi* + H* → C₃H₁₀OSi", "reacting_bonds": {"where_the_path's_search_began": "with the proton of an OH bonded to two Hf, for the first molecule that was tried", "bonds_to_form": ["H119–O120"], "bonds_to_break": ["O117–H119"], "bonds_free_to_break_or_stay": ["O120–Hf97"]}, "outcome": "One saddle was found on the path. Another proposed path has a saddle 0.14 eV lower in r²SCAN+rVV10, but was passed over, as its product was poorer or its other stages higher or not found.", "values": [{"quantity": "energy of the highest saddle, from the surface before it", "eV": {"r²SCAN+rVV10": 0.96, "HSE06-D3(BJ)": 1.09, "optB88-vdW": 0.93, "rev-vdW-DF2": 0.89, "ωB97M-V": 1.05}, "agreement": "The slab's 5 methods with dispersion agree on the sign, and span 0.20 eV, or 21% of r²SCAN+rVV10's value."}, {"quantity": "reaction energy with all the products on the surface, from the surface before it", "eV": {"r²SCAN+rVV10": 0.65, "HSE06-D3(BJ)": 0.71, "optB88-vdW": 0.59, "rev-vdW-DF2": 0.58, "ωB97M-V": 0.69}, "agreement": "The slab's 5 methods with dispersion agree on the sign, and span 0.13 eV, or 20% of r²SCAN+rVV10's value."}, {"quantity": "reaction energy with the by-product in the gas, from the surface before it", "eV": {"r²SCAN+rVV10": 1.95, "HSE06-D3(BJ)": 2.09, "optB88-vdW": 1.95, "rev-vdW-DF2": 1.66, "ωB97M-V": 2.09}, "agreement": "The slab's 5 methods with dispersion agree on the sign, and span 0.43 eV, or 22% of r²SCAN+rVV10's value."}, {"quantity": "desorption energy of the by-product, which includes the surface's relaxation afterwards, with no barrier searched for", "eV": {"r²SCAN+rVV10": 1.3, "HSE06-D3(BJ)": 1.38, "optB88-vdW": 1.35, "rev-vdW-DF2": 1.08, "ωB97M-V": 1.4}, "agreement": "The slab's 5 methods with dispersion agree on the sign, and span 0.32 eV, or 25% of r²SCAN+rVV10's value."}], "states": [{"state": "the path's start", "is": "a minimum", "energy_eV": -0.02, "lengths_Å": {"H119–O120": 2.78, "O117–H119": 0.96, "O120–Hf97": 2.1}, "bonded_neighbours_Å": {"Hf97": "O95 2.04, O120 2.10, O88 2.17, O85 2.17, O105 2.17, O109 2.18, O78 2.24", "O117": "H119 0.96, Hf93 2.14, Hf106 2.16", "H119": "O117 0.96", "O120": "Si123 1.63, Hf97 2.10"}, "bader_charges_e": {"Hf97": 2.73, "O117": -1.29, "H119": 0.59, "O120": -1.57}, "gap_eV": {"r²SCAN+rVV10": 4.77, "HSE06-D3(BJ)": 5.86}, "dipole_e_Å": 0.55}, {"state": "the saddle", "is": "a saddle", "energy_eV": 0.96, "lengths_Å": {"H119–O120": 1.2, "O117–H119": 1.31, "O120–Hf97": 2.5}, "angles_deg": {"O117–H119–O120": 162, "Hf97–O120–H119": 121}, "imaginary_wavenumber_per_cm": 1079, "bonded_neighbours_Å": {"Hf97": "O95 2.02, O105 2.14, O109 2.14, O85 2.16, O88 2.16, O78 2.17, O120 2.50", "O117": "Hf93 2.04, Hf106 2.11", "H119": "O120 1.20, Hf93 2.26", "O120": "H119 1.20, Si123 1.67, Hf97 2.50"}, "bader_charges_e": {"Hf97": 2.71, "O117": -1.3, "H119": 0.61, "O120": -1.53}, "gap_eV": {"r²SCAN+rVV10": 4.74, "HSE06-D3(BJ)": 5.83}, "dipole_e_Å": 0.51, "other_bonds_since_the_reactants": "Hf93–H119 formed"}, {"state": "the path's end", "is": "a minimum", "energy_eV": 0.65, "lengths_Å": {"H119–O120": 0.97, "O117–H119": 2.55, "O120–Hf97": 2.38}, "bonded_neighbours_Å": {"Hf97": "O95 2.05, O88 2.12, O109 2.13, O85 2.14, O105 2.15, O78 2.17, O120 2.38", "O117": "Hf93 1.98, Hf106 2.00", "H119": "O120 0.97", "O120": "H119 0.97, Si123 1.71, Hf97 2.38"}, "bader_charges_e": {"Hf97": 2.72, "O117": -1.28, "H119": 0.61, "O120": -1.46}, "gap_eV": {"r²SCAN+rVV10": 4.69, "HSE06-D3(BJ)": 5.79}, "dipole_e_Å": 0.61}, {"state": "the surface after the step", "is": "a minimum", "bonded_neighbours_Å": {"Hf97": "O95 2.04, O78 2.08, O109 2.09, O88 2.10, O105 2.11, O85 2.14", "O117": "Hf93 1.96, Hf106 1.98"}, "bader_charges_e": {"Hf97": 2.68, "O117": -1.25}, "gap_eV": {"r²SCAN+rVV10": 4.63, "HSE06-D3(BJ)": 5.7}, "band_edges_from_the_vacuum_eV": {"r²SCAN+rVV10": {"highest_filled": -6.29, "lowest_empty": -1.67}, "HSE06-D3(BJ)": {"highest_filled": -6.98, "lowest_empty": -1.28}}, "dipole_e_Å": 0.35}, {"state": "the leaving gas", "is": "a molecule of SiC₃H₁₀O", "lengths_Å": {"H119–O120": 0.96}, "bonded_neighbours_Å": {"H119": "O120 0.96", "O120": "H119 0.96, Si123 1.66"}, "bader_charges_e": {"H119": 0.58, "O120": -1.43}, "homo_lumo_gap_eV": {"r²SCAN+rVV10": 6.59, "HSE06-D3(BJ)": 6.97}}], "vibrations_at_its_top": {"method": "r²SCAN+rVV10, harmonic, with imaginary wavenumbers written as negative", "moving_atoms": "C3H10O2Si", "zero_point_energy_less_the_reactants_eV": -0.14, "wavenumbers_per_cm": [3109, 3107, 3101, 3090, 3087, 3067, 3020, 3012, 2997, 1597, 1488, 1456, 1449, 1447, 1438, 1436, 1271, 1265, 1256, 1245, 892, 858, 850, 808, 766, 739, 700, 675, 666, 651, 609, 529, 374, 317, 296, 280, 236, 220, 210, 176, 165, 158, 139, 124, 87, 79, 55, -1072]}, "positions_Å": {"the saddle": "O78 -3.96 9.29 12.55; O85 -2.30 10.96 13.87; O88 -3.17 7.41 14.14; Hf93 -3.42 12.78 14.45; O95 -5.46 8.86 15.23; Hf97 -3.60 9.45 14.68; O105 -4.78 11.19 14.29; Hf106 -6.09 14.46 15.11; O109 -1.66 9.00 15.46; O117 -4.56 13.35 16.04; H119 -4.23 12.14 16.46; O120 -3.67 11.09 16.57; Si123 -3.03 10.95 18.10; C124 -1.15 11.01 18.13; H125 -0.75 11.94 17.71; H126 -0.82 10.99 19.17; H127 -0.69 10.14 17.66; C128 -3.66 12.38 19.11; H129 -4.75 12.38 19.18; H130 -3.35 13.32 18.65; H131 -3.26 12.35 20.13; C132 -3.56 9.30 18.77; H133 -3.27 8.50 18.08; H134 -4.64 9.25 18.90; H135 -3.09 9.08 19.73", "the surface after the step": "O78 -3.98 9.31 12.54; O85 -2.36 10.93 13.86; O88 -3.17 7.34 14.07; Hf93 -3.52 12.84 14.61; O95 -5.48 8.77 15.15; Hf97 -3.60 9.34 14.58; O105 -4.67 11.12 14.92; Hf106 -6.12 14.50 15.11; O109 -1.74 9.00 15.48; O117 -4.57 13.68 16.04"}}], "rates": {"about": "Rates are by transition-state theory, from each named method's energies on r²SCAN+rVV10's structures, with a value for each temperature. The spread is the range of the methods' logarithms. rev-vdW-DF2 and optB88-vdW are close kin, so their agreement shows little. Gases are ideal, with their translation, rigid rotation, symmetry number and spin. Calculated vibrations are r²SCAN+rVV10's harmonic ones, of the whole molecule and of the surface's light atoms that it engages. A small imaginary one counts as real, and any under 50 cm⁻¹ is raised to that. Every site is taken to cover 0.2 nm², to match the calculated one, to ignore its neighbours and to trap each molecule that strikes it while it's empty. Desorption follows from that by detailed balance. “At once” marks a constant over kT/h, about 10¹³ s⁻¹, where this theory fails and no spread is given. A reaction's rate is how fast an unreacted site is converted for good, if that were its only reaction. A layer's group that leaves as a molecule counts as lost only once it's in the gas. Tunnelling, other conformers and a weakly bound molecule's free gliding are left out, so the spread isn't the whole error. These are single steps on an ideal face, and not rates of growth.", "celsius": [150, 250, 350, 450], "reactions": [{"equation": "C₃H₉OSi* + H* → C₃H₁₀OSi", "vibrations": "calculated", "over_its_transition_state": {"log10_prefactor_per_second_at_250_C": 13.4, "arrhenius_activation_energy_eV_at_250_C": {"r²SCAN+rVV10": 0.85, "rev-vdW-DF2": 0.77, "optB88-vdW": 0.81, "HSE06-D3(BJ)": 0.97, "ωB97M-V": 0.93}, "log10_rate_constant_per_second": {"r²SCAN+rVV10": [3.4, 5.3, 6.6, 7.5], "rev-vdW-DF2": [4.3, 6.0, 7.2, 8.1], "optB88-vdW": [3.8, 5.6, 6.9, 7.8], "HSE06-D3(BJ)": [1.9, 4.1, 5.6, 6.7], "ωB97M-V": [2.4, 4.5, 5.9, 7.0], "spread": [2.4, 1.9, 1.6, 1.4]}}, "log10_reverse_rate_constant_per_second": {"r²SCAN+rVV10": [10.4, 10.8, 11.1, 11.4], "rev-vdW-DF2": [10.5, 10.9, 11.2, 11.4], "optB88-vdW": [10.2, 10.7, 11.0, 11.2], "HSE06-D3(BJ)": [9.7, 10.2, 10.6, 10.9], "ωB97M-V": [9.9, 10.4, 10.8, 11.1], "spread": [0.8, 0.7, 0.6, 0.5]}, "desorption_of_its_by_product": {"log10_prefactor_per_second_at_250_C": 18.3, "arrhenius_activation_energy_eV_at_250_C": {"r²SCAN+rVV10": 1.19, "rev-vdW-DF2": 0.97, "optB88-vdW": 1.24, "HSE06-D3(BJ)": 1.27, "ωB97M-V": 1.29}, "log10_rate_constant_per_second": {"r²SCAN+rVV10": [4.1, 6.8, 8.7, 10.0], "rev-vdW-DF2": [6.7, 9.0, 10.4, 11.5], "optB88-vdW": [3.5, 6.3, 8.2, 9.6], "HSE06-D3(BJ)": [3.2, 6.1, 8.0, 9.4], "ωB97M-V": [2.9, 5.9, 7.8, 9.3], "spread": [3.8, 3.1, 2.6, 2.2]}}, "log10_rate_per_site_per_second": {"r²SCAN+rVV10": [-2.9, 1.3, 4.1, 6.1], "rev-vdW-DF2": [0.5, 4.1, 6.4, 7.8], "optB88-vdW": [-2.9, 1.3, 4.1, 6.2], "HSE06-D3(BJ)": [-4.6, -0.1, 3.0, 5.1], "ωB97M-V": [-4.6, -0.1, 3.0, 5.2], "spread": [5.1, 4.2, 3.4, 2.7]}}]}, "notes_on_the_results": {"doubts": ["The step C₃H₉OSi* + H* → C₃H₁₀OSi uses up a cell's 2 remaining acidic H, so by itself it can take at most 2 of its 4 molecules, and only thins the layer.", "The layer is crowded, in that its weakest molecule gains 0.4 eV less than a lone one in r²SCAN+rVV10. Any one molecule's loss can relieve that, so a fast loss may only thin the layer."]}, "run_times": ["r²SCAN+rVV10 relaxation, with the learned potential PET-MAD choosing the steps, 2 runs (159 to 174 atoms): 62 to 427 s each on 16 vCPUs (AMD EPYC, Intel Xeon).", "r²SCAN+rVV10 single point, with a search for lower electronic states, 7 runs (159 to 174 atoms): 164 to 462 s each on 16 vCPUs (AMD EPYC, Intel Xeon).", "search for the step's paths with the learned potential PET-MAD and D3(BJ) (174 atoms): 2,827 s on 32 vCPUs (Intel Xeon).", "r²SCAN+rVV10 search for saddles and their ends in the DFT code, with the learned potential PET-MAD choosing the steps (174 atoms): 1,352 s on 16 vCPUs (AMD EPYC).", "r²SCAN+rVV10 relaxation of a molecule in the DFT code, with the learned potential PET-MAD choosing the steps (15 atoms): 117 s on 8 vCPUs (Intel Xeon).", "r²SCAN+rVV10 single point of a molecule in the DFT code, with a search for lower electronic states (15 atoms): 119 s on 8 vCPUs (Intel Xeon).", "rev-vdW-DF2 single point of a molecule in the DFT code, with a search for lower electronic states (15 atoms): 37 s on 8 vCPUs (AMD EPYC).", "optB88-vdW single point of a molecule in the DFT code, with a search for lower electronic states (15 atoms): 38 s on 8 vCPUs (AMD EPYC).", "HSE06-D3(BJ) single point of a molecule in the DFT code, with a search for lower electronic states (15 atoms): 47 s on 8 vCPUs (AMD EPYC).", "ωB97M-V single point of a molecule in the DFT code, with a search for lower electronic states (15 atoms): 108 s on 8 vCPUs (AMD EPYC).", "rev-vdW-DF2 single point, with a search for lower electronic states (174 atoms): 98 s on 16 vCPUs (AMD EPYC).", "optB88-vdW single point, with a search for lower electronic states (174 atoms): 348 s on 16 vCPUs (Intel Xeon).", "HSE06-D3(BJ) single point, with a search for lower electronic states (174 atoms): 1,074 s on 16 vCPUs (Intel Xeon).", "ωB97M-V single point, with a search for lower electronic states (174 atoms): 2,648 s on 16 vCPUs (AMD EPYC).", "rev-vdW-DF2 single points on 4 structures in the DFT code, with a search for lower electronic states (174 atoms): 775 s on 16 vCPUs (AMD EPYC).", "optB88-vdW single points on 4 structures in the DFT code, with a search for lower electronic states (174 atoms): 240 s on 16 vCPUs (AMD EPYC).", "HSE06-D3(BJ) single points on 4 structures in the DFT code, with a search for lower electronic states (174 atoms): 5,525 s on 16 vCPUs (Intel Xeon).", "ωB97M-V single points on 4 structures in the DFT code, with a search for lower electronic states (174 atoms): 9,404 s on 16 vCPUs (AMD EPYC).", "r²SCAN+rVV10 force constants by finite differences in the DFT code, 9 runs (159 to 174 atoms): 103 to 2,068 s each on 16 vCPUs (AMD EPYC, Intel Xeon).", "r²SCAN+rVV10 force constants by finite differences in the DFT code (15 atoms): 548 s on 8 vCPUs (AMD EPYC)."]}